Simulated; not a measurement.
{"formula": "W2Cr3Si", "space_group": "R-3m", "property": "plasma frequency and Fermi velocity", "method": {"name": "r²SCAN", "program": "The DFT code and BoltzTraP2 26.3.1", "known_error": "In our tests on 28 metals, its plasma frequencies missed the measured ones by 13% in the median and were mostly too high, most of all in the magnets Fe and FeSn, at 1.7 and 2.6 times the measured."}, "notes": ["BoltzTraP2 interpolated the bands from 2858 irreducible k-points. The sums over the Fermi surface are at 300 K, without spin–orbit coupling, averaged over magnetic domains. The plasma frequency is Drude's, unscreened. All electrons are taken to have one mean free path λ, which isn't calculated. Correlations that make electrons heavier are left out.", "These are the figures of the magnetic order that is given, and can change much with that order.", "The remaining notes are on the crystal's structure and ground state.", "r²SCAN puts the magnetic metals Cr, Fe and Co too low in energy beside many of their compounds, so one that has been made can seem unstable, most of all where that element is among its competing phases."], "caution": "The crystal's structure or ground state is in some doubt; see the notes after the results.", "values": {"plasma_frequency_eV": 3.41, "rms_fermi_velocity_1e5_m_per_s": 2.67, "resistivity_times_mean_free_path_1e-16_ohm_m2": 12.4, "lowest_plasma_frequency_eV": 3.05, "highest_plasma_frequency_eV": 3.57, "resistivity_times_mean_free_path_along_best_axis_1e-16_ohm_m2": 11.7, "resistivity_times_mean_free_path_along_worst_axis_1e-16_ohm_m2": 14.2, "spin_polarisation_of_current_percent": 0}, "structure": {"cell": {"a": 4.722, "c": 11.994}, "sites": [["W", "6c", 0, 0, 0.3765], ["Cr", "9d", 0.5, 0, 0.5], ["Si", "3a", 0, 0, 0]], "relaxed_in": "r²SCAN", "starting_structure": "a calculated one from the Alexandria database"}, "ground_state": {"method": "r²SCAN", "program": "dft", "energy_above_hull_meV_per_atom": 80, "magnetic_order": "ferrimagnetic", "kind_of_order_is_decided_in_this_method": false}, "notes_on_the_results": {"notes": ["The plasma frequency is 3.57 eV in the ab plane and 3.05 along c, with a root mean square of 3.41.", "The resistivity times λ is 11.7 × 10⁻¹⁶ Ω m² in the ab plane and 14.2 along c, with a harmonic mean of 12.4.", "The mean plasma frequency is 2.41 eV for the majority spin and 2.41 eV for the minority spin, which add in squares. In these sums the two spins have 0.41 and 0.39 states per eV and atom, with root-mean-square velocities of 2.63 and 2.71 × 10⁵ m/s. With one relaxation time, the current's spin polarisation is 0%.", "The remaining notes are on the crystal's structure and ground state.", "The magnetic order is undecided, since the lowest states are too close to rank with confidence. DFT often gives a metal weak moments that the real one lacks, so this one's may not be real."]}, "run_times": {"this_property": ["r²SCAN single point with band energies, 12 runs (12 atoms, 605 k-points, spin-polarised): from 27 s (bands at 141 k-points) to 2.8 min (bands at 320 k-points) on 16 vCPUs, summing to 13 min.", "BoltzTraP2, band interpolation and Boltzmann transport, 4 runs (12 atoms, 20 bands): from 6 s (141 irreducible k-points) to 52 s (2,858 irreducible k-points) on 4 vCPUs (AMD EPYC), summing to 76 s.", "Together these used 3.5 vCPU-hours."]}}